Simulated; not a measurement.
{"formula": "SiAs2", "space_group": "Pbam", "property": "point defect", "of": {"defect": "interstitial H"}, "method": {"name": "HSE06 supercell at one k-point, with the atoms held where r²SCAN+rVV10 left them after a search in PBEsol, and corrected for its size", "program": "VASP 6.6.1, with our DFT code for the band gap and the permittivities, and pydefect 0.10.1 for the correction", "known_error": "Hydrogen's levels were 0.09 eV from measured ones on average in eight semiconductors."}, "notes": ["Charges from +1 to −1 were calculated, in a supercell of 72 atoms whose images lie 10.2 Å apart. There, at one mean-value k-point, away from Γ, VASP relaxed 13 defect structures with PBEsol, and then, with r²SCAN+rVV10, the best at each charge that the defect held. A relaxation stops, often at its first step in the second functional, once it is predicted to gain under 4 meV more in the first or 8 meV in the second, and that gain is counted. One that runs out of steps may have up to 50 meV left. The size correction (after Kumagai and Oba) uses a static permittivity of 9.1 to 12.5 by axis.", "Only its likeliest places were calculated, so a lower one may have been missed. Only the nearest neighbours are listed, so longer bonds may be left out.", "The remaining notes are on the crystal's structure and ground state.", "The gap in r²SCAN+rVV10 is typically 20 to 30% too narrow, by our tests."], "structure": {"cell": {"a": 10.171, "b": 15.047, "c": 3.65}, "sites": [["Si", "4g", 0.0918, 0.1462, 0], ["Si", "4h", 0.1897, 0.7641, 0.5], ["As", "4g", 0.1671, 0.2942, 0], ["As", "4g", 0.2277, 0.5449, 0], ["As", "4h", 0.0472, 0.8896, 0.5], ["As", "4h", 0.0983, 0.6141, 0.5]], "relaxed_in": "r²SCAN+rVV10", "starting_structure": "a calculated one from the Materials Project"}, "values": {"host_band_gap_eV": 1.5, "stable_charges": [1, -1], "transition_levels": [{"charges": "+1/-1", "above_valence_band_eV": 0.85, "below_conduction_band_eV": 0.65}]}, "ground_state": {"method": "r²SCAN+rVV10", "program": "our DFT code", "energy_above_hull_meV_per_atom": 0, "magnetic_order": "none"}, "notes_on_the_results": {"notes": ["VASP then ran HSE06 on three of the defect's structures and on the perfect cell, with the atoms held. Those are the states that were stable in r²SCAN or might become so, and the hybrid hasn't tested any other charge. The valence-band top is the perfect cell's highest level, moved by r²SCAN's step from its k-point to the true top, and the gap of 1.5 eV is HSE06's by our DFT code.", "As the Fermi level rises through the gap, the defect's charge goes from +1 to −1. (+1/−1) lies 0.85 eV above the valence-band top and 0.65 eV below the conduction-band bottom. It takes more than one electron at once (negative U), and there the charge 0 lies 0.57 eV higher.", "Counting from the valence-band top, the study from r²SCAN+rVV10's energies, in the same gap, has (+1/−1) at 0.76 eV.", "At a charge of +1, it has 1 As at 1.51 Å. At a charge of −1, it has 1 Si at 1.62 Å."]}, "run_times": {"this_property": ["Our DFT code, r²SCAN single point (24 atoms, 20 k-points): 8 s on 16 vCPUs (AMD EPYC).", "Our DFT code, r²SCAN single point (24 atoms, 72 k-points): 31 s on 4 vCPUs (Intel Xeon 6975P-C).", "Our DFT code, r²SCAN single point with band energies, 4 runs (24 atoms): from 23 s (20 k-points, bands at 15 k-points) to 31 s (20 k-points, bands at 7 k-points) on 4 vCPUs, summing to 1.9 min.", "Our DFT code, HSE06 single point with band energies (24 atoms, 32 k-points, bands at 2 k-points): 4.0 min on 32 vCPUs (AMD EPYC).", "Our DFT code, r²SCAN DFPT Γ-point phonons, permittivity and Born charges with their ground state (24 atoms, 40 k-points, further k-points of its own for the field's response): 4.3 min on 16 vCPUs (AMD EPYC).", "pydefect, finite-size charge corrections, 15 runs: 2 to 3 s each on 4 vCPUs, summing to 32 s.", "Its runs, timed or not, include those on the perfect crystal, and the semilocal search for the defect's structures."]}}